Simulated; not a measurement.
{"formula": "LiTi2(PO4)3", "space_group": "R-3c", "property": "Seebeck coefficient against doping and temperature", "of": {"carriers": "holes"}, "method": {"name": "Boltzmann equation at a constant relaxation time, on HSE06's bands with spin–orbit coupling, as our own script fitted them to its levels and r²SCAN's", "program": "The DFT code and BoltzTraP2 26.3.1", "known_error": "In our only tests with gaps over 1 eV in r²SCAN, on three oxides and TiCoSb, whose gaps reach 2.2 eV, it fell short of all 14 measured coefficients, typically by a third."}, "notes": ["BoltzTraP2 interpolated the bands from 39 k-points that symmetry leaves distinct, and misses further points near the edges by about 2 meV.", "Each mass is that of one parabolic band with as many holes and the same conductivity or Seebeck coefficient.", "The values without an axis are for grains of all orientations side by side.", "While one sign of carrier conducts, the coefficient depends on how the relaxation time changes with energy, and not on its length. The second set of values has scattering in proportion to the density of states, which in doped crystals missed measurements by more, nearly always falling short, and sometimes had the wrong sign.", "The highest power factor is sought among the dopings of 10¹⁷ to 10²¹ per cm³ that give the coefficient the carriers' own sign, and leave the Fermi level within 0.5 eV of the gap.", "Doping only moves the Fermi level in the static crystal's bands, which is crude at 10²¹ per cm³. Phonon drag and polarons are left out, and whether the crystal can be so doped or so heated isn't calculated.", "The remaining notes are on the crystal's structure and ground state.", "The gap in r²SCAN is typically 20 to 30% too narrow, by our tests."], "values": {"net_doping_per_cm3": [1e+18, 1e+19, 1e+20, 1e+21], "seebeck_coefficient_microvolt_per_K": {"300 K": [599, 401, 211, 70], "600 K": [687, 489, 293, 114], "900 K": [730, 532, 334, 143]}, "seebeck_coefficient_with_scattering_by_density_of_states_microvolt_per_K": {"300 K": [546, 349, 164, 37], "600 K": [633, 435, 241, 68], "900 K": [680, 482, 285, 96]}, "seebeck_coefficient_by_axis_microvolt_per_K": {"a": {"300 K": [600, 402, 212, 70], "600 K": [688, 490, 294, 113], "900 K": [730, 531, 334, 141]}, "c": {"300 K": [586, 388, 195, 61], "600 K": [672, 474, 279, 115], "900 K": [739, 541, 345, 171]}}, "conductivity_over_relaxation_time_1e18_per_ohm_m_s": {"300 K": [0.015, 0.15, 1.4, 13], "600 K": [0.013, 0.13, 1.3, 11], "900 K": [0.011, 0.11, 1.1, 9.0]}, "conductivity_over_relaxation_time_by_axis_1e18_per_ohm_m_s": {"a": {"300 K": [0.02, 0.2, 2.0, 18], "600 K": [0.018, 0.18, 1.8, 16], "900 K": [0.015, 0.15, 1.5, 12]}, "c": {"300 K": [0.0038, 0.038, 0.36, 2.4], "600 K": [0.003, 0.03, 0.29, 2.2], "900 K": [0.0024, 0.024, 0.23, 2.0]}}, "fermi_level_below_the_valence_band_top_eV": {"300 K": [-0.12, -0.06, 0.01, 0.14], "600 K": [-0.29, -0.17, -0.04, 0.12], "900 K": [-0.49, -0.31, -0.13, 0.08]}, "conductivity_mass_in_electron_masses": {"300 K": [1.9, 1.9, 2.0, 2.2], "600 K": [2.2, 2.2, 2.2, 2.5], "900 K": [2.6, 2.6, 2.7, 3.1]}, "seebeck_mass_in_electron_masses": {"300 K": [2.3, 2.3, 2.3, 2.4], "600 K": [2.2, 2.2, 2.2, 2.1], "900 K": [2.1, 2.1, 2.1, 1.9]}, "highest_power_factor_over_relaxation_time_1e10_W_per_m_K2_s": {"300 K": 7.2, "600 K": 16, "900 K": 20}, "doping_at_that_power_factor_per_cm3": {"300 K": 3e+20, "600 K": 5e+20, "900 K": 6e+20}, "seebeck_coefficient_at_that_power_factor_microvolt_per_K": {"300 K": 138, "600 K": 161, "900 K": 183}, "gap_of_these_bands_eV": 4.32}, "structure": {"cell": {"a": 8.546, "c": 20.785}, "sites": [["Li", "6b", 0, 0, 0], ["Ti", "12c", 0, 0, 0.1409], ["P", "18e", 0.2909, 0, 0.25], ["O", "36f", 0.0009, 0.1878, 0.1899], ["O", "36f", 0.0233, 0.1879, 0.9203]], "relaxed_in": "r²SCAN", "starting_structure": "a measured one from the Crystallography Open Database"}, "ground_state": {"method": "r²SCAN", "program": "dft", "energy_above_hull_meV_per_atom": 0, "magnetic_order": "none"}, "notes_on_the_results": {"notes": ["The bands are r²SCAN's, corrected by a fit to HSE06's own levels at 34 k-points. Near the edges the fit misses a point that is left out of it by about 4 meV, on average.", "The bands have a gap of 4.32 eV, against a gap of 2.99 eV in r²SCAN with spin–orbit coupling.", "Within 0.3 eV of their top, the valence bands have maxima at Γ (one valley) and at the zone-boundary point k = (0, 0, 1.5) (one valley, 0.13 eV lower). Here k is in the reciprocal axes of the conventional cell. Valleys with a barrier of under 15 meV between them count as one."]}, "run_times": {"this_property": ["r²SCAN+SOC single point with band energies, 3 runs (36 atoms, 3×3×3 k-mesh): from 9 s (bands at 4 k-points) to 62 s (bands at 51 k-points) on 16 vCPUs, summing to 1.7 min.", "Gaussian-process model of a hybrid's correction to the bands, 3 runs: 2 to 4 s each on 4 vCPUs (Intel Xeon), summing to 8 s.", "HSE06+SOC single point with band energies, 4 runs (36 atoms, 2×2×2 k-mesh, light settings): from 2.0 min to 3.5 min (both of those: bands at 9 k-points) on 32 vCPUs, summing to 10 min.", "BoltzTraP2, band interpolation and Boltzmann transport (36 atoms, 24 bands, 39 irreducible k-points): 6 s on 4 vCPUs (Intel Xeon).", "BoltzTraP2, band interpolation and search for valleys (36 atoms, 24 bands, 39 irreducible k-points): 4 s on 4 vCPUs (Intel Xeon).", "Together these used 6.0 vCPU-hours."]}}